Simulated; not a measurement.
{"formula": "CdCN2", "space_group": "R-3m", "property": "point defect", "of": {"defect": "interstitial H"}, "method": {"name": "r²SCAN supercell at one k-point, searched from several starting structures in PBEsol, corrected for its size, and set against HSE06's band edges", "program": "VASP 6.6.1, with our DFT code for the band edges and the permittivity, and pydefect 0.10.1 for the correction", "known_error": "Hydrogen's levels were 0.07 eV from measured ones on average in eight semiconductors, though in wide gaps it came out deep where a shallow state is also seen; formation energies were 0.5 eV off for Schottky and Frenkel pairs, nearly all in halides, and a like calculation of neutral oxygen vacancies was 0.8 eV off."}, "notes": ["Charges from +1 to −1 were calculated, in a supercell of 64 atoms whose images lie 9.5 Å apart. There, at one mean-value k-point, away from Γ, VASP relaxed nine defect structures with PBEsol, and then, with r²SCAN, the best at each charge that the defect held. A relaxation stops, often at its first step in the second functional, once it is predicted to gain under 4 meV more in the first or 8 meV in the second, and that gain is counted. One that runs out of steps may have up to 50 meV left. The size correction (after Kumagai and Oba) uses a static permittivity of 8.1 to 16.9 by axis.", "Only its likeliest places were calculated, so a lower one may have been missed. Only the nearest neighbours are listed, so longer bonds may be left out. HSE06 often makes so wide a gap too narrow, by a few tenths of an eV or, in the widest, by over 2 eV, so levels may lie further from one edge or both than is given, and one just inside the true gap may be missed. The edges' error also passes into the formation energies of charged states, and of those with a shallow or localised carrier.", "The remaining notes are on the crystal's structure and ground state.", "The gap in r²SCAN is typically 20 to 30% too narrow, by our tests."], "structure": {"cell": {"a": 3.547, "c": 14.549}, "sites": [["Cd", "3a", 0, 0, 0], ["C", "3b", 0, 0, 0.5], ["N", "6c", 0, 0, 0.4156]], "relaxed_in": "r²SCAN", "starting_structure": "a measured one from the Crystallography Open Database"}, "values": {"host_band_gap_eV": 3.63, "stable_charges": [1, -1], "transition_levels": [{"charges": "+1/-1", "above_valence_band_eV": 2.03, "below_conduction_band_eV": 1.6}], "formation_energy_with_fermi_level_at_valence_band_top_eV": {"+1": -0.02, "0": 3.0, "-1": 4.03}, "formation_energy_with_fermi_level_in_mid_gap_eV": 1.8, "growth_for_these_energies": {"favours_the_defect": "most", "chemical_potentials_from_elements_at_0_K_eV": {"H": -0.71}, "in_equilibrium_with": ["H₂ gas at 1000 K and 1 bar"]}}, "ground_state": {"method": "r²SCAN", "program": "our DFT code", "energy_above_hull_meV_per_atom": 0, "magnetic_order": "none"}, "notes_on_the_results": {"notes": ["Aligned by the mean electrostatic potential, HSE06's valence-band top lies 0.48 eV below r²SCAN's, and its conduction-band bottom 0.36 eV above r²SCAN's, whose gap is 2.79 eV with the supercell's settings. Unless it is said below, a deep level stays put while those edges move, so its depth changes by that edge's shift.", "The level (+1/−1) takes more than one electron at once (negative U), and there the charge 0 lies 1.00 eV higher.", "At a charge of +1, it has 1 N at 1.04 Å. At a charge of −1, it has 1 C at 1.12 Å.", "H₂ is taken as no richer than at 1000 K and 1 bar, and all else is at 0 K. With the Fermi level less than 0.02 eV above the valence-band top its energy is below zero, so it would form until it had pushed the Fermi level back."]}, "run_times": {"this_property": ["Our DFT code, r²SCAN single point (4 atoms, 196 k-points): 4 s on 4 vCPUs (AMD EPYC).", "Our DFT code, HSE06 single point with band energies (4 atoms, 196 k-points, bands at 2 k-points): 13 s on 16 vCPUs (AMD EPYC).", "Our DFT code, r²SCAN single point with band energies (4 atoms, 320 k-points, bands at 4 k-points): 4 s on 4 vCPUs (AMD EPYC).", "Our DFT code, r²SCAN DFPT Γ-point phonons, permittivity and Born charges with their ground state (4 atoms, 320 k-points, further k-points of its own for the field's response): 14 s on 4 vCPUs (AMD EPYC).", "pydefect, finite-size charge corrections, 9 runs: 2 to 3 s each on 4 vCPUs (AMD EPYC), summing to 22 s.", "Its runs, timed or not, include those on the perfect crystal, and any on an element, but not those behind its hull of competing phases."]}}